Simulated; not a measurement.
{"formula": "YAlSe3", "space_group": "Ama2", "property": "relaxed structure and formation energy", "method": {"name": "r²SCAN+rVV10", "program": "dft", "known_error": "On layered crystals in our tests, it missed measured formation enthalpies by 0.08 eV per atom and volumes by 1.9% on average. Its competing phases and elements may have used any of our builds. Put on one zero, their energies agreed within 0.13 meV per atom in nine of ten, but about one magnetic run in fifty ended in another state."}, "notes": ["A learned potential took the relaxation's first steps, and DFT finished it. No distortion of lower symmetry was looked for, except any that an order of spins or orbitals brings, so the crystal may be unstable against one.", "The hull is built from a list of measured and predicted phases of these elements, in the same method. Most of those were relaxed by a learned potential and then loosely by DFT, which in a few left the potential's cell as it was.", "In our tests the cohesive energies of 22 transition metals missed by 0.4 eV per atom on average, and a compound carries its elements' errors in proportion.", "A label such as Se1 counts that element's sites, in the structure's order.", "The formation energy is relative to hcp Y (ferromagnetic in r²SCAN+rVV10, unlike the real metal; the moments lower that metal by about 40 meV per Y atom), fcc Al and trigonal Se.", "The gap in r²SCAN+rVV10 is typically 20 to 30% too narrow, by our tests."], "caution": "Some of these results are doubtful; see the notes after them.", "values": {"formation_energy_eV_per_atom": -1.558, "energy_above_hull_meV_per_atom": 35, "cohesive_energy_eV_per_atom": 4.8, "band_gap_eV": 2.27, "gap_is_direct": true, "least_direct_gap_eV": 2.27, "density_g_per_cm3": 4.06, "volume_Å3_per_atom": 28.84, "magnetic_order": "none", "dimensions_of_bonding": 2, "is_polar": true, "nearest_neighbours_Å": {"Al–Se": 2.34, "Y–Se": 2.78}, "neighbours": {"Y": "6 Se (2 at 2.78, 2 at 2.87 and 2 at 2.89 Å) [YSe₆ octahedron, angles 83 to 98°]", "Al": "4 Se (1 at 2.34, 1 at 2.43 and 2 at 2.44 Å) [AlSe₄ tetrahedron, angles 102 to 122°]", "Se1": "2 Al at 2.44 Å (110° apart) and 1 Y at 2.87 Å", "Se2": "1 Al at 2.43 Å and 3 Y (1 at 2.87 and 2 at 2.89 Å)", "Se3": "1 Al at 2.34 Å and 2 Y at 2.78 Å"}, "shortest_distances_of_other_pairs_Å": {"Y–Al": 3.65}, "lowest_mixture_of_other_formulas": [{"formula": "Y2Se3", "space_group": "Fddd", "share_of_atoms": 0.5, "formation_energy_eV_per_atom": -2.192, "structure_is_from": "the Materials Project"}, {"formula": "Al2Se3", "space_group": "Pnma", "share_of_atoms": 0.5, "formation_energy_eV_per_atom": -0.996, "structure_is_by_analogy": true}], "energy_above_that_mixture_meV_per_atom": 35}, "structure": {"cell": {"a": 4.005, "b": 21.856, "c": 6.589}, "sites": [["Y", "4b", 0.25, 0.1692, 0], ["Al", "4b", 0.25, 0.3805, 0.0677], ["Se", "4b", 0.25, 0.0718, 0.7078], ["Se", "4b", 0.25, 0.2807, 0.2311], ["Se", "4b", 0.25, 0.3914, 0.7138]], "relaxed_in": "r²SCAN+rVV10", "before_relaxation": {"source": "a calculated one from the Alexandria database", "space_group": "Ama2", "cell": {"a": 4.024, "b": 23.476, "c": 6.664}, "sites": [["Y", "4b", 0.25, 0.1738, 0], ["Al", "4b", 0.25, 0.3732, 0.0709], ["Se", "4b", 0.25, 0.081, 0.7114], ["Se", "4b", 0.25, 0.2794, 0.2315], ["Se", "4b", 0.25, 0.382, 0.7164]]}}, "notes_on_the_results": {"notes": ["In a separate calculation of its elastic constants at 0 K, a strain lowered the structure's energy, so it came out mechanically unstable. These values are for it undistorted.", "Through its 6 Se, Y shares edges with 2 Y and 2 Al, and corners with 4 Y (Y–Se–Y 130°) and 3 Al. Through its 4 Se, Al shares edges with 2 Y, and corners with 3 Y and 2 Al (Al–Se–Al 110°).", "The strongest bonds, judged by their lengths, form layers, and the shortest contact between those is Se–Se at 3.72 Å.", "Another structure of this formula, one from Alexandria in space group Pm, lies 10 meV per atom below the crystal. That structure has a formation energy of −1.569 eV per atom and 27.7 Å³ per atom, and is listed with 10 atoms in its primitive cell. On its own mesh of k-points, that structure's gap is 2.0 eV in r²SCAN+rVV10.", "The Al₂Se₃ in the mixture lies 5 meV per atom below a measured form, which is in space group Cc (COD 2310488).", "No moments survive from a start with parallel spins.", "The band gap is direct, at Γ."]}, "run_times": {"relaxation_and_ground_state": ["The learned potential PET-MAD, first guess at the structure, which DFT may not use (10 atoms): 14 s on 4 vCPUs (AMD EPYC).", "r²SCAN+rVV10 single point (10 atoms, 36 k-points, spin-polarised): 17 s on 4 vCPUs (AMD EPYC).", "r²SCAN+rVV10 relaxation (10 atoms, 36 k-points, 8 steps): 27 s on 4 vCPUs (AMD EPYC).", "r²SCAN+rVV10 relaxation (10 atoms, 144 k-points, 2 steps): 11 s on 16 vCPUs (AMD EPYC).", "r²SCAN+rVV10 single point with band energies (10 atoms, 36 k-points, bands at 61 k-points): 8 s on 16 vCPUs (AMD EPYC).", "r²SCAN+rVV10 single point with band energies (10 atoms, 36 k-points, bands at 9 k-points): 17 s on 4 vCPUs (AMD EPYC).", "Together these used 10 vCPU-minutes."]}}